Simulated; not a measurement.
{"formula": "Ag2InGaS4", "space_group": "I-4", "property": "point defect", "of": {"defect": "interstitial H"}, "method": {"name": "HSE06 supercell at one k-point, with the atoms held where r²SCAN left them after a search in PBEsol, and corrected for its size", "program": "VASP 6.6.1, with our DFT code for the band gap and the permittivities, and pydefect 0.10.1 for the correction", "known_error": "Hydrogen's levels were 0.09 eV from measured ones on average in eight semiconductors."}, "notes": ["Charges from +1 to −1 were calculated, in a supercell of 48 atoms whose images lie 10.7 Å apart. There, at one mean-value k-point, away from Γ, VASP relaxed eleven defect structures with PBEsol, and then, with r²SCAN, the best at each charge that the defect held. A relaxation stops, often at its first step in the second functional, once it is predicted to gain under 4 meV more in the first or 8 meV in the second, and that gain is counted. One that runs out of steps may have up to 50 meV left. The size correction (after Kumagai and Oba) uses a static permittivity of 9.3 to 9.5 by axis.", "Only its likeliest places were calculated, so a lower one may have been missed. Only the nearest neighbours are listed, so longer bonds may be left out.", "The remaining notes are on the crystal's structure and ground state.", "r²SCAN puts Cu's and Ag's filled d levels too high, so such a compound's gap is typically 0.6 to 1.1 eV too narrow, and can close."], "caution": "Some of these results are doubtful; see the notes after them.", "structure": {"cell": {"a": 5.823, "c": 10.873}, "sites": [["Ag", "2a", 0, 0, 0], ["Ag", "2c", 0, 0.5, 0.25], ["In", "2b", 0, 0, 0.5], ["Ga", "2d", 0, 0.5, 0.75], ["S", "8g", 0.2244, 0.2653, 0.6316]], "relaxed_in": "r²SCAN", "starting_structure": "a calculated one from the Materials Project"}, "values": {"host_band_gap_eV": 1.83, "stable_charges": [1, 0, -1], "transition_levels": [{"charges": "+1/0", "above_valence_band_eV": 1.8, "below_conduction_band_eV": 0.03, "kind": "shallow donor"}, {"charges": "0/-1", "above_valence_band_eV": 1.83, "below_conduction_band_eV": 0.0}]}, "ground_state": {"method": "r²SCAN", "program": "our DFT code", "energy_above_hull_meV_per_atom": 0, "magnetic_order": "none"}, "notes_on_the_results": {"notes": ["VASP then ran HSE06 on three of the defect's structures and on the perfect cell, with the atoms held. Those are the states that were stable in r²SCAN or might become so, and the hybrid hasn't tested any other charge. The valence-band top is the perfect cell's highest level, moved by r²SCAN's step from its k-point to the true top, and the gap of 1.8 eV is HSE06's by our DFT code.", "As the Fermi level rises through the gap, the defect's charge goes from +1 to 0, then −1. (+1/0) is shallow: no deeper state of its electron was found, and a hydrogen-like model with a calculated band mass of 0.17 free-electron masses binds it by roughly 0.027 eV. (0/−1) lies 1.83 eV above the valence-band top and 0.00 eV below the conduction-band bottom.", "Counting from the valence-band top, the study from r²SCAN's energies, in the same gap, has (+1/−1) at 1.69 eV.", "At a charge of +1, it has 1 S at 1.37 Å, and one Ag atom has moved 0.7 Å away from it. At a charge of −1, it has 1 In at 1.85 Å and 1 Ag at 2.08 Å.", "A shallow level's depth isn't the hybrid's own, since the model takes its mass and permittivity from the study in r²SCAN. The level (0/−1) lies so near the conduction-band bottom that the charge −1 may not be stable."]}, "run_times": {"this_property": ["Our DFT code, r²SCAN single point (8 atoms, 4×4×4 k-mesh): 6 s on 4 vCPUs (AMD EPYC).", "Our DFT code, HSE06 single point (8 atoms, 75 k-points): 30 s on 16 vCPUs (AMD EPYC).", "Our DFT code, r²SCAN single point with band energies (8 atoms, 5×5×5 k-mesh, bands at 4 k-points): 7 s on 4 vCPUs (AMD EPYC).", "Our DFT code, r²SCAN DFPT Γ-point phonons, permittivity and Born charges with their ground state (8 atoms, 128 k-points, 9×9×9 k-mesh for the density and further k-points of its own for the field's response): 80 s on 16 vCPUs (AMD EPYC).", "pydefect, finite-size charge corrections, 16 runs: 2 to 3 s each on 4 vCPUs (AMD EPYC), summing to 46 s.", "Its runs, timed or not, include those on the perfect crystal, and the semilocal search for the defect's structures."]}}